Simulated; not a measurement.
{"formula": "InS", "space_group": "R3m", "property": "lattice thermal conductivity", "of": {"temperature_K": 600}, "method": {"name": "the phonons' Boltzmann equation with three-phonon, four-phonon and isotope scattering, and wave-like tunnelling between branches, on forces from r²SCAN+rVV10", "program": "The DFT code, phono3py 4.13 and FourPhonon 1.3, with our own scripts for the force constants", "known_error": "In our test of r²SCAN+rVV10 near 300 K on 14 crystals of layers or chains, and none of molecules, it was typically a factor of 1.4 from the measured value, and mostly too high."}, "notes": ["The conductivity is a mean over directions, for the perfect lattice as it is at 0 K, whether or not that survives to this temperature.", "The force constants were fitted to the forces in 150 randomly displaced supercells, with Born charges found by perturbation theory with r²SCAN.", "Across weak bonds the value is the least sure: in three layered crystals, other random supercells moved it by 11 to 24%, and the ratio of the best direction to the worst by up to 37%.", "The strongest bonds set the cubic forces' share, which says little of a loosely held atom.", "The carriers' medians are weighted by the heat that each mode carries, and that of the free path needn't be the product of the other two. These medians follow whichever modes still carry the heat, so more scattering can raise them.", "The carriers' speed along a direction is only its part that way, and the figures that name no direction are of the mean.", "Branches are counted from the lowest at each wavevector.", "The phonons' mesh has 3,969 wavevectors, and a listed mode's share of the heat is that of all its equivalent wavevectors together. The modes nearest Γ also stand for the longer waves that the mesh misses, so their shares, and those of the lowest frequencies, depend on the mesh. The four-phonon rates are sampled at random, so the lifetime and share of a mode that is scattered mostly that way can be far off.", "Tunnelling between branches is in the conductivity, and is left out of the shares of the heat and of the medians.", "The grains' walls are taken to scatter every phonon. The values by axis within one grain include tunnelling.", "An element's sites are numbered in the order in which the structure lists them.", "Wavevectors q are in the reciprocal axes of the conventional cell.", "The remaining notes are on the crystal's structure and ground state.", "The gap in r²SCAN+rVV10 is typically 20 to 30% too narrow, by our tests."], "values": {"conductivity_W_per_m_K": 4.8, "conductivity_by_axis_W_per_m_K": {"a": 6.7, "b": 6.7, "c": 1.0}, "isotopically_pure_conductivity_W_per_m_K": 4.8, "conductivity_in_100_nm_grains_W_per_m_K": 3.2, "conductivity_by_axis_within_one_100_nm_grain_W_per_m_K": {"a": 4.5, "b": 4.5, "c": 0.59}, "frequency_below_which_heat_is_carried_in_100_nm_grains_cm-1": {"50%": 58, "90%": 96}, "percent_of_heat_by_the_lowest_three_branches_in_100_nm_grains": 65, "lattice_thermal_diffusivity_mm2_per_s": 3.1, "isochoric_heat_capacity_MJ_per_m3_K": 1.54, "heat_carriers": {"median_free_path_nm": 34, "median_speed_km_per_s": 1.9, "median_lifetime_ps": 16, "percent_of_heat_capacity_that_carries_half_the_heat": 2.2}, "heat_carriers_along_the_best_direction": {"median_speed_km_per_s": 1.6, "median_lifetime_ps": 15, "percent_of_heat_capacity_that_carries_half_the_heat": 1.6}, "heat_carriers_along_the_worst_direction": {"median_speed_km_per_s": 1.1, "median_lifetime_ps": 37, "percent_of_heat_capacity_that_carries_half_the_heat": 0.18}, "frequency_below_which_heat_is_carried_cm-1": {"50%": 49, "90%": 90}, "percent_of_heat_by_frequency_cm-1": {"0 to 20": 12, "20 to 40": 30, "40 to 60": 21, "60 to 80": 19, "80 to 100": 12, "100 to 120": 3, "over 120": 3}, "percent_of_heat_by_branch": {"1": 14, "2": 30, "3": 29, "4": 14, "5": 11, "6": 0, "7 to 12": 2}, "modes_that_carry_the_most_heat": [{"branch": 2, "at": "q = (1/21, 0, 0)", "equivalent_wavevectors": 6, "frequency_cm-1": 10, "speed_km_per_s": 2.2, "lifetime_ps": 360, "percent_of_heat": 4.5}, {"branch": 3, "at": "q = (1/21, 0, 0)", "equivalent_wavevectors": 6, "frequency_cm-1": 20, "speed_km_per_s": 4.2, "lifetime_ps": 80, "percent_of_heat": 3.6}, {"branch": 3, "at": "q = (0, 1/21, 1/3)", "equivalent_wavevectors": 6, "frequency_cm-1": 21, "speed_km_per_s": 3.7, "lifetime_ps": 67, "percent_of_heat": 2.0}, {"branch": 3, "at": "q = (1/21, 1/21, 1/3)", "equivalent_wavevectors": 12, "frequency_cm-1": 35, "speed_km_per_s": 3.6, "lifetime_ps": 38, "percent_of_heat": 1.8}, {"branch": 3, "at": "q = (1/21, 1/21, 0)", "equivalent_wavevectors": 6, "frequency_cm-1": 33, "speed_km_per_s": 3.8, "lifetime_ps": 60, "percent_of_heat": 1.7}, {"branch": 3, "at": "q = (1/21, 0, 1/3)", "equivalent_wavevectors": 6, "frequency_cm-1": 23, "speed_km_per_s": 3.9, "lifetime_ps": 42, "percent_of_heat": 1.4}, {"branch": 3, "at": "q = (0, 0, 1/3)", "equivalent_wavevectors": 2, "frequency_cm-1": 12, "speed_km_per_s": 2.6, "lifetime_ps": 140, "percent_of_heat": 0.9}, {"branch": 3, "at": "q = (2/21, 1/21, 0)", "equivalent_wavevectors": 12, "frequency_cm-1": 49, "speed_km_per_s": 3.4, "lifetime_ps": 23, "percent_of_heat": 0.8}], "heat_capacity_weighted_anharmonic_linewidth_percent_of_frequency": 1.8, "cubic_forces_at_classical_thermal_displacements_percent_of_harmonic": 27, "four_phonon_percent_of_heat_carrying_phonons_scattering": 22, "tunnelling_percent_of_conductivity": 1}, "structure": {"cell": {"a": 3.869, "c": 24.354}, "sites": [["In", "3a", 0, 0, 0], ["In", "3a", 0, 0, 0.1146], ["S", "3a", 0, 0, 0.2853], ["S", "3a", 0, 0, 0.4959]], "relaxed_in": "r²SCAN+rVV10", "starting_structure": "a calculated one from the Open Quantum Materials Database"}, "ground_state": {"method": "r²SCAN+rVV10", "program": "dft", "energy_above_hull_meV_per_atom": 14, "magnetic_order": "none"}, "notes_on_the_results": {"notes": ["The conductivity would be 45% higher without four-phonon scattering, and 11% lower in the relaxation-time approximation. The rise without four-phonon scattering is more than those collisions' share suggests, partly since it rests on modes with little other scattering, which are sampled coarsely.", "Our own correction for the longest sound waves, which phono3py's mesh samples poorly, gives 7% of the conductivity.", "By the fitted force constants, the lowest optical mode at Γ is 48 cm⁻¹, moving the atoms mostly perpendicular to c, with 82% of its kinetic energy on In (41% on In1 and 41% on In2) and 18% on S; and the lowest mode of the waves that double the cell, at q = (0, 0, 3/2), is 22 cm⁻¹, moving the atoms mostly perpendicular to c, with 79% of its kinetic energy on In (43% on In1 and 36% on In2) and 21% on S (11% on S1). Under 40 cm⁻¹ the fit can be off by tens of cm⁻¹, and can hide a weak instability. A mode can be low because its atoms are heavy, so these shares needn't show which atom is held most loosely.", "A separate calculation of its harmonic spectrum, by frozen waves, found no imaginary mode at its own wavevectors.", "The remaining notes are on the crystal's structure and ground state.", "The crystal lies 14 meV per atom above another structure of this formula, a measured one (COD 1540925) in space group Pnnm."]}, "run_times": {"this_property": ["Drawing of randomly displaced supercells: 1 s on 4 vCPUs (AMD EPYC).", "r²SCAN+rVV10 single point, 56 runs: from 6 s (32 atoms, 12 k-points) to 16 s (32 atoms, 24 k-points) on 16 vCPUs (AMD EPYC), summing to 8.3 min.", "r²SCAN+rVV10 single point, 98 runs: from 9 s (20 atoms, 10 k-points) to 20 s (24 atoms, 12 k-points) on 4 vCPUs (AMD EPYC), summing to 23 min.", "r²SCAN DFPT permittivity and Born charges with their ground state (4 atoms, 256 k-points, 1,372-point k-mesh for the density and further k-points of its own for the field's response): 77 s on 4 vCPUs (AMD EPYC).", "phono3py and FourPhonon, phonon Boltzmann transport with three-phonon scattering and randomly sampled four-phonon processes, after a fit of force constants to given forces (4 atoms, 3,969 three-phonon q-points): 4.9 min on 16 vCPUs (AMD EPYC).", "Together these used 5.1 vCPU-hours."]}}